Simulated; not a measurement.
{"material": "amorphous B₀.₅Si₀.₅O₀.₃₉N₀.₉₁ on GaN", "family": "amorphous insulators on GaN and silicon carbide", "design": {"channel": "GaN", "host": "Si", "guest": "B", "share": 0.5, "nitrogen": 0.7}, "what": "one periodic stack of amorphous B₀.₅Si₀.₅O₀.₃₉N₀.₉₁ and GaN(0001), with two interfaces", "formula": "Ga120B31H18N181O26Si31", "method": "Quenched from the melt with the learned potential PET-MAD, and partly relaxed in r²SCAN with the channel's inner planes held. The barriers use this stack's line-up, HSE06 edges for the channel, and dielectric-dependent PBE0 edges for the vibrating glass. The channel is two mirrored halves, whose backs are capped with hydrogen and face each other across a gap.", "check_against_measurements": {"summary": "Barriers for holes were compared with 18 photoemission values from three groups, mostly of simple oxides on GaN. A change of insulator within one group's values was 0.63 eV off, against 1.03 eV for predicting no change, but among the metal oxides alone it was hardly better than predicting no change. Barriers for electrons failed the same check (1.6 eV off, no better than no change), and oxynitrides, the interface's own dipole and the other properties are unchecked.", "properties": {"barrier for holes": {"bar": "missed, with an error in a change of 0.63 eV, where 0.5 was allowed and predicting no change gives 1.03", "least_change_taken_as_resolved": "0.65 eV"}}, "failed": {"barrier for electrons": "an error in a change of 1.63 eV, against a bar of 0.50 and 1.60 for predicting no change"}}, "known_limit": "Against 12 measured cases on GaN and SiC, ten of this method's conduction edges were within about 0.8 eV, as often high as low. MgO's was about 3 eV too low, and that of an oxide of Al and Ti 1.5 eV too high. So a change in the barrier for electrons between insulators was no better than predicting none.", "caveats": ["By our own rule, a cell is partly crystallised if its cations' strongest Bragg peak is over half a perfect crystal's. Glassy ones have 0.15 to 0.4 of it, and some lie between.", "The hybrid's gaps of these glasses can miss those of real films by about 2 eV either way. Silica's is 9.9 eV against a measured 8.9 (Afanas'ev and Stesmans, 2000), and MgO's barriers on GaN are 2.3 eV for holes and 0.1 for electrons, against a measured 1.2 and 2.8 (Supardan and colleagues, 2019)."], "against_photoemission": "This very pair wasn't compared. In the check's Si₃N₄ on GaN, the barrier for holes is 0.53 eV above one group's measured value. Nitrogen moves the valence edge, and this design may miss by another amount.", "quench_ps": 13.8, "partly_crystallised": false, "strongest_bragg_peak_of_the_cations": 0.19, "barriers_ev": {"electrons": 3.159, "holes": -0.094}, "r2scan_gap_at_one_k_point_ev": 0.491, "largest_force_left_ev_angstrom": 0.083, "structure_from_learned_potential": {"lattice_angstrom": [[9.567, 5.524, 0.0], [-9.567, 5.524, 0.0], [0.0, 0.0, 47.517]], "sites_fractional": [["Ga", 1.0, 0.503, 0.5916], ["Ga", 0.1738, 0.837, 0.5899], ["Ga", 0.0089, 0.0043, 0.5856], ["Ga", 0.1642, 0.3288, 0.5917], ["Ga", 0.3427, 0.6722, 0.5956], ["Ga", 0.3339, 0.1663, 0.5874], ["Ga", 0.5074, 0.5055, 0.5901], ["Ga", 0.6731, 0.8378, 0.5876], ["Ga", 0.5125, 0.0008, 0.5899], ["Ga", 0.6608, 0.3257, 0.5925], ["Ga", 0.8371, 0.6734, 0.5864], ["Ga", 0.8361, 0.1796, 0.589], ["N", 0.1727, 0.6673, 0.5793], ["N", 0.3418, 0.0003, 0.5767], ["N", 0.1727, 0.1726, 0.5748], ["N", 0.3341, 0.5003, 0.5806], ["N", 0.5015, 0.8289, 0.5764], ["N", 0.5019, 0.3364, 0.5773], ["N", 0.67, 0.6707, 0.5743], ["N", 0.8397, 0.0096, 0.5773], ["N", 0.6672, 0.1703, 0.5747], ["N", 0.8303, 0.4978, 0.579], ["N", 0.0065, 0.8357, 0.5743], ["N", 0.0078, 0.3431, 0.5769], ["Ga", 0.1684, 0.6666, 0.5369], ["Ga", 0.3348, 0.9994, 0.5355], ["Ga", 0.1681, 0.1687, 0.5344], ["Ga", 0.3331, 0.5006, 0.5373], ["Ga", 0.4989, 0.8321, 0.5357], ["Ga", 0.5013, 0.3342, 0.5358], ["Ga", 0.6665, 0.6669, 0.5342], ["Ga", 0.8334, 0.0016, 0.5353], ["Ga", 0.666, 0.167, 0.5349], ["Ga", 0.8325, 0.498, 0.5363], ["Ga", 0.0012, 0.8333, 0.5341], ["Ga", 0.0014, 0.3351, 0.5358], ["N", 0.0, 0.5, 0.5223], ["N", 0.1667, 0.8333, 0.5223], ["N", 0.0, 0.0, 0.5223], ["N", 0.1667, 0.3333, 0.5223], ["N", 0.3333, 0.6667, 0.5223], ["N", 0.3333, 0.1667, 0.5223], ["N", 0.5, 0.5, 0.5223], ["N", 0.6667, 0.8333, 0.5223], ["N", 0.5, 0.0, 0.5223], ["N", 0.6667, 0.3333, 0.5223], ["N", 0.8333, 0.6667, 0.5223], ["N", 0.8333, 0.1667, 0.5223], ["Ga", 0.0, 0.5, 0.4812], ["Ga", 0.1667, 0.8333, 0.4812], ["Ga", 0.0, 0.0, 0.4812], ["Ga", 0.1667, 0.3333, 0.4812], ["Ga", 0.3333, 0.6667, 0.4812], ["Ga", 0.3333, 0.1667, 0.4812], ["Ga", 0.5, 0.5, 0.4812], ["Ga", 0.6667, 0.8333, 0.4812], ["Ga", 0.5, 0.0, 0.4812], ["Ga", 0.6667, 0.3333, 0.4812], ["Ga", 0.8333, 0.6667, 0.4812], ["Ga", 0.8333, 0.1667, 0.4812], ["N", 0.1667, 0.6667, 0.4677], ["N", 0.3333, 1.0, 0.4677], ["N", 0.1667, 0.1667, 0.4677], ["N", 0.3333, 0.5, 0.4677], ["N", 0.5, 0.8333, 0.4677], ["N", 0.5, 0.3333, 0.4677], ["N", 0.6667, 0.6667, 0.4677], ["N", 0.8333, 1.0, 0.4677], ["N", 0.6667, 0.1667, 0.4677], ["N", 0.8333, 0.5, 0.4677], ["N", 0.0, 0.8333, 0.4677], ["N", 1.0, 0.3333, 0.4677], ["Ga", 0.1667, 0.6667, 0.4265], ["Ga", 0.3333, 1.0, 0.4265], ["Ga", 0.1667, 0.1667, 0.4265], ["Ga", 0.3333, 0.5, 0.4265], ["Ga", 0.5, 0.8333, 0.4265], ["Ga", 0.5, 0.3333, 0.4265], ["Ga", 0.6667, 0.6667, 0.4265], ["Ga", 0.8333, 1.0, 0.4265], ["Ga", 0.6667, 0.1667, 0.4265], ["Ga", 0.8333, 0.5, 0.4265], ["Ga", 0.0, 0.8333, 0.4265], ["Ga", 1.0, 0.3333, 0.4265], ["N", 0.0, 0.5, 0.413], ["N", 0.1667, 0.8333, 0.413], ["N", 0.0, 0.0, 0.413], ["N", 0.1667, 0.3333, 0.413], ["N", 0.3333, 0.6667, 0.413], ["N", 0.3333, 0.1667, 0.413], ["N", 0.5, 0.5, 0.413], ["N", 0.6667, 0.8333, 0.413], ["N", 0.5, 0.0, 0.413], ["N", 0.6667, 0.3333, 0.413], ["N", 0.8333, 0.6667, 0.413], ["N", 0.8333, 0.1667, 0.413], ["Ga", 0.0, 0.5, 0.3718], ["Ga", 0.1667, 0.8333, 0.3718], ["Ga", 0.0, 0.0, 0.3718], ["Ga", 0.1667, 0.3333, 0.3718], ["Ga", 0.3333, 0.6667, 0.3718], ["Ga", 0.3333, 0.1667, 0.3718], ["Ga", 0.5, 0.5, 0.3718], ["Ga", 0.6667, 0.8333, 0.3718], ["Ga", 0.5, 0.0, 0.3718], ["Ga", 0.6667, 0.3333, 0.3718], ["Ga", 0.8333, 0.6667, 0.3718], ["Ga", 0.8333, 0.1667, 0.3718], ["N", 0.1667, 0.6667, 0.3584], ["N", 0.3333, 1.0, 0.3584], ["N", 0.1667, 0.1667, 0.3584], ["N", 0.3333, 0.5, 0.3584], ["N", 0.5, 0.8333, 0.3584], ["N", 0.5, 0.3333, 0.3584], ["N", 0.6667, 0.6667, 0.3584], ["N", 0.8333, 1.0, 0.3584], ["N", 0.6667, 0.1667, 0.3584], ["N", 0.8333, 0.5, 0.3584], ["N", 0.0, 0.8333, 0.3584], ["N", 1.0, 0.3333, 0.3584], ["H", 0.3333, 1.0, 0.3369], ["H", 0.1667, 0.1667, 0.3369], ["H", 0.3333, 0.5, 0.3369], ["H", 0.5, 0.8333, 0.3369], ["H", 0.6667, 0.6667, 0.3369], ["H", 0.6667, 0.1667, 0.3369], ["H", 0.8333, 0.5, 0.3369], ["H", 0.0, 0.8333, 0.3369], ["H", 1.0, 0.3333, 0.3369], ["Ga", 0.995, 0.4953, 0.0013], ["Ga", 0.1576, 0.8265, 0.0044], ["Ga", 0.0036, 0.0071, 0.9974], ["Ga", 0.1612, 0.3314, 0.0006], ["Ga", 0.3295, 0.6636, 0.9965], ["Ga", 0.3239, 0.1621, 0.0045], ["Ga", 0.4966, 0.4996, 0.9982], ["Ga", 0.6812, 0.8306, 0.9995], ["Ga", 0.4909, 0.9977, 0.9969], ["Ga", 0.6684, 0.3289, 0.0014], ["Ga", 0.8202, 0.65, 0.9964], ["Ga", 0.8167, 0.1526, 0.0016], ["N", 0.1676, 0.6654, 0.0134], ["N", 0.3238, 0.9937, 0.0136], ["N", 0.1637, 0.1684, 0.016], ["N", 0.33, 0.501, 0.013], ["N", 0.4994, 0.8298, 0.0094], ["N", 0.496, 0.3302, 0.0116], ["N", 0.6638, 0.6594, 0.0134], ["N", 0.8394, 0.998, 0.0149], ["N", 0.6515, 0.1567, 0.0159], ["N", 0.832, 0.4984, 0.0152], ["N", 0.9897, 0.8273, 0.0099], ["N", 0.9905, 0.3249, 0.0129], ["Ga", 0.1677, 0.6655, 0.0551], ["Ga", 0.3342, 0.9995, 0.0555], ["Ga", 0.1651, 0.1669, 0.056], ["Ga", 0.3335, 0.5008, 0.054], ["Ga", 0.5001, 0.833, 0.0527], ["Ga", 0.501, 0.3346, 0.0544], ["Ga", 0.6667, 0.6659, 0.0542], ["Ga", 0.8345, 0.0, 0.055], ["Ga", 0.6648, 0.1654, 0.0554], ["Ga", 0.8333, 0.5005, 0.0551], ["Ga", 0.9964, 0.8325, 0.0538], ["Ga", 0.9985, 0.3316, 0.0544], ["N", 0.0, 0.5, 0.0681], ["N", 0.1667, 0.8333, 0.0681], ["N", 0.0, 0.0, 0.0681], ["N", 0.1667, 0.3333, 0.0681], ["N", 0.3333, 0.6667, 0.0681], ["N", 0.3333, 0.1667, 0.0681], ["N", 0.5, 0.5, 0.0681], ["N", 0.6667, 0.8333, 0.0681], ["N", 0.5, 0.0, 0.0681], ["N", 0.6667, 0.3333, 0.0681], ["N", 0.8333, 0.6667, 0.0681], ["N", 0.8333, 0.1667, 0.0681], ["Ga", 0.0, 0.5, 0.1093], ["Ga", 0.1667, 0.8333, 0.1093], ["Ga", 0.0, 0.0, 0.1093], ["Ga", 0.1667, 0.3333, 0.1093], ["Ga", 0.3333, 0.6667, 0.1093], ["Ga", 0.3333, 0.1667, 0.1093], ["Ga", 0.5, 0.5, 0.1093], ["Ga", 0.6667, 0.8333, 0.1093], ["Ga", 0.5, 0.0, 0.1093], ["Ga", 0.6667, 0.3333, 0.1093], ["Ga", 0.8333, 0.6667, 0.1093], ["Ga", 0.8333, 0.1667, 0.1093], ["N", 0.1667, 0.6667, 0.1228], ["N", 0.3333, 1.0, 0.1228], ["N", 0.1667, 0.1667, 0.1228], ["N", 0.3333, 0.5, 0.1228], ["N", 0.5, 0.8333, 0.1228], ["N", 0.5, 0.3333, 0.1228], ["N", 0.6667, 0.6667, 0.1228], ["N", 0.8333, 1.0, 0.1228], ["N", 0.6667, 0.1667, 0.1228], ["N", 0.8333, 0.5, 0.1228], ["N", 0.0, 0.8333, 0.1228], ["N", 1.0, 0.3333, 0.1228], ["Ga", 0.1667, 0.6667, 0.164], ["Ga", 0.3333, 1.0, 0.164], ["Ga", 0.1667, 0.1667, 0.164], ["Ga", 0.3333, 0.5, 0.164], ["Ga", 0.5, 0.8333, 0.164], ["Ga", 0.5, 0.3333, 0.164], ["Ga", 0.6667, 0.6667, 0.164], ["Ga", 0.8333, 1.0, 0.164], ["Ga", 0.6667, 0.1667, 0.164], ["Ga", 0.8333, 0.5, 0.164], ["Ga", 0.0, 0.8333, 0.164], ["Ga", 1.0, 0.3333, 0.164], ["N", 0.0, 0.5, 0.1774], ["N", 0.1667, 0.8333, 0.1774], ["N", 0.0, 0.0, 0.1774], ["N", 0.1667, 0.3333, 0.1774], ["N", 0.3333, 0.6667, 0.1774], ["N", 0.3333, 0.1667, 0.1774], ["N", 0.5, 0.5, 0.1774], ["N", 0.6667, 0.8333, 0.1774], ["N", 0.5, 0.0, 0.1774], ["N", 0.6667, 0.3333, 0.1774], ["N", 0.8333, 0.6667, 0.1774], ["N", 0.8333, 0.1667, 0.1774], ["Ga", 0.0, 0.5, 0.2186], ["Ga", 0.1667, 0.8333, 0.2186], ["Ga", 0.0, 0.0, 0.2186], ["Ga", 0.1667, 0.3333, 0.2186], ["Ga", 0.3333, 0.6667, 0.2186], ["Ga", 0.3333, 0.1667, 0.2186], ["Ga", 0.5, 0.5, 0.2186], ["Ga", 0.6667, 0.8333, 0.2186], ["Ga", 0.5, 0.0, 0.2186], ["Ga", 0.6667, 0.3333, 0.2186], ["Ga", 0.8333, 0.6667, 0.2186], ["Ga", 0.8333, 0.1667, 0.2186], ["N", 0.1667, 0.6667, 0.2321], ["N", 0.3333, 1.0, 0.2321], ["N", 0.1667, 0.1667, 0.2321], ["N", 0.3333, 0.5, 0.2321], ["N", 0.5, 0.8333, 0.2321], ["N", 0.5, 0.3333, 0.2321], ["N", 0.6667, 0.6667, 0.2321], ["N", 0.8333, 1.0, 0.2321], ["N", 0.6667, 0.1667, 0.2321], ["N", 0.8333, 0.5, 0.2321], ["N", 0.0, 0.8333, 0.2321], ["N", 1.0, 0.3333, 0.2321], ["H", 0.3333, 1.0, 0.2536], ["H", 0.1667, 0.1667, 0.2536], ["H", 0.3333, 0.5, 0.2536], ["H", 0.5, 0.8333, 0.2536], ["H", 0.6667, 0.6667, 0.2536], ["H", 0.6667, 0.1667, 0.2536], ["H", 0.8333, 0.5, 0.2536], ["H", 0.0, 0.8333, 0.2536], ["H", 1.0, 0.3333, 0.2536], ["N", 0.3943, 0.4043, 0.6975], ["Si", 0.8112, 0.8846, 0.825], ["Si", 0.8701, 0.8955, 0.6421], ["B", 0.2028, 0.2127, 0.9519], ["Si", 0.2187, 0.227, 0.7728], ["N", 0.1352, 0.7287, 0.7398], ["B", 0.2132, 0.4684, 0.7568], ["Si", 0.7742, 0.9337, 0.8719], ["O", 0.0166, 0.2776, 0.8132], ["N", 0.7282, 0.1691, 0.8144], ["B", 0.2696, 0.8364, 0.8823], ["B", 0.6917, 0.9355, 0.9552], ["N", 0.9305, 0.8534, 0.8086], ["Si", 0.817, 0.831, 0.9284], ["Si", 0.8392, 0.288, 0.6971], ["N", 0.0426, 0.0157, 0.6267], ["B", 0.6193, 0.0215, 0.689], ["B", 0.0623, 0.919, 0.82], ["Si", 0.674, 0.0012, 0.9091], ["N", 0.8719, 0.8526, 0.6765], ["N", 0.195, 0.3309, 0.9615], ["N", 0.0442, 0.8755, 0.7194], ["N", 0.2014, 0.5438, 0.7379], ["Si", 0.2837, 0.6266, 0.9131], ["N", 0.9257, 0.0406, 0.7105], ["Si", 0.5205, 0.3145, 0.7689], ["B", 0.909, 0.8164, 0.7786], ["N", 0.5923, 0.2039, 0.762], ["N", 0.4657, 0.0567, 0.9575], ["B", 0.3654, 0.2736, 0.7021], ["B", 0.1589, 0.8526, 0.7256], ["N", 0.4451, 0.7651, 0.8314], ["Si", 0.4599, 0.8563, 0.8629], ["B", 0.6355, 0.5708, 0.7296], ["Si", 0.5241, 0.8175, 0.7976], ["N", 0.4557, 0.206, 0.7065], ["B", 0.4936, 0.6595, 0.7496], ["N", 0.9848, 0.677, 0.6757], ["O", 0.2031, 0.6103, 0.6691], ["Si", 0.6735, 0.2994, 0.9049], ["B", 0.6503, 0.6425, 0.8544], ["N", 0.2224, 0.3843, 0.7761], ["Si", 0.5599, 0.8528, 0.6426], ["B", 0.1225, 0.5605, 0.9468], ["B", 0.0037, 0.6605, 0.7544], ["N", 0.9046, 0.063, 0.6559], ["O", 0.5125, 0.3729, 0.7993], ["O", 0.0048, 0.5758, 0.6316], ["N", 0.5855, 0.2431, 0.6316], ["N", 0.7717, 0.572, 0.9589], ["N", 0.2259, 0.2199, 0.8097], ["O", 0.5862, 0.8872, 0.9338], ["B", 0.4084, 0.9163, 0.7197], ["O", 0.824, 0.4356, 0.9142], ["N", 0.1842, 0.9951, 0.8297], ["B", 0.3233, 0.0824, 0.7076], ["N", 0.2979, 0.9488, 0.7167], ["N", 0.5637, 0.5143, 0.8499], ["N", 0.699, 0.8734, 0.8003], ["O", 0.3538, 0.225, 0.7597], ["O", 0.8297, 0.2625, 0.6228], ["Si", 0.923, 0.1338, 0.7387], ["N", 0.8432, 0.7188, 0.6276], ["Si", 0.5824, 0.1941, 0.724], ["B", 0.7736, 0.9358, 0.7743], ["O", 0.7, 0.3917, 0.8292], ["Si", 0.6888, 0.1654, 0.6407], ["Si", 0.4353, 0.1226, 0.8724], ["N", 0.0028, 0.5258, 0.9622], ["N", 0.3303, 0.7448, 0.887], ["N", 0.6149, 0.2318, 0.8715], ["N", 0.8732, 0.0373, 0.844], ["B", 0.4382, 0.5423, 0.7002], ["N", 0.7261, 0.312, 0.9651], ["N", 0.6845, 0.1556, 0.9177], ["N", 0.4921, 0.5219, 0.9582], ["N", 0.7151, 0.0594, 0.9687], ["O", 0.9101, 0.5223, 0.7509], ["N", 0.2763, 0.6122, 0.9547], ["Si", 0.33, 0.4812, 0.9472], ["N", 0.4643, 0.6911, 0.7739], ["Si", 0.1867, 0.3525, 0.8119], ["N", 0.3987, 0.7118, 0.6349], ["N", 0.2282, 0.1328, 0.702], ["O", 0.1428, 0.8172, 0.8912], ["N", 0.5647, 0.366, 0.9196], ["B", 0.353, 0.6221, 0.8323], ["N", 0.309, 0.1238, 0.6292], ["N", 0.5536, 0.0277, 0.7147], ["N", 0.624, 0.9443, 0.875], ["O", 0.5801, 0.8959, 0.676], ["B", 0.4235, 0.2512, 0.9205], ["N", 0.8168, 0.9628, 0.9061], ["O", 0.5821, 0.5444, 0.6268], ["O", 0.9628, 0.7386, 0.7698], ["O", 0.6983, 0.6735, 0.9164], ["Si", 0.541, 0.373, 0.833], ["N", 0.2651, 0.4921, 0.8319], ["Si", 0.7215, 0.2707, 0.8428], ["N", 0.1197, 0.0714, 0.9628], ["N", 0.5921, 0.0021, 0.6259], ["B", 0.1088, 0.8502, 0.9165], ["O", 0.1027, 0.2688, 0.6288], ["N", 0.7359, 0.3369, 0.7134], ["B", 0.6888, 0.672, 0.6303], ["B", 0.1681, 0.9995, 0.6307], ["B", 0.0285, 0.1385, 0.6386], ["B", 0.3636, 0.0264, 0.9356], ["Si", 0.8785, 0.1859, 0.8313], ["B", 0.3363, 0.6402, 0.6615], ["Si", 0.8374, 0.466, 0.9488], ["O", 0.3689, 0.7811, 0.7252], ["Si", 0.0778, 0.0459, 0.7205], ["Si", 0.6457, 0.1491, 0.9525], ["N", 0.0766, 0.1326, 0.7513], ["N", 0.721, 0.1531, 0.6758], ["Si", 0.6576, 0.1092, 0.7811], ["Si", 0.6286, 0.5342, 0.938], ["O", 0.117, 0.5614, 0.9175], ["N", 0.7671, 0.8632, 0.9609], ["O", 0.9201, 0.2633, 0.7233], ["N", 0.3725, 0.9486, 0.8646], ["B", 0.2352, 0.6817, 0.7343], ["O", 0.9533, 0.4053, 0.6768], ["O", 0.8664, 0.2842, 0.8559], ["Si", 0.042, 0.5616, 0.6665], ["O", 0.3381, 0.515, 0.9124], ["Si", 0.9899, 0.7185, 0.6406], ["O", 0.309, 0.2519, 0.9318], ["N", 0.6197, 0.4555, 0.7476], ["O", 0.519, 0.9542, 0.7861], ["O", 0.4159, 0.621, 0.6806], ["Si", 0.9119, 0.7527, 0.6981], ["N", 0.7722, 0.6198, 0.7153], ["N", 0.7431, 0.7832, 0.8546], ["N", 0.7829, 0.0615, 0.7631], ["N", 0.3986, 0.2125, 0.8457], ["Si", 0.7708, 0.479, 0.7322], ["B", 0.1045, 0.9568, 0.9463], ["B", 0.2699, 0.1436, 0.8289], ["N", 0.2133, 0.9221, 0.9391], ["B", 0.8962, 0.994, 0.6826], ["N", 0.5348, 0.62, 0.7257], ["N", 0.1424, 0.8587, 0.6295], ["N", 0.9885, 0.8564, 0.9283], ["B", 0.4457, 0.1796, 0.6342], ["N", 0.6904, 0.8102, 0.6301], ["N", 0.3986, 0.1171, 0.9085], ["O", 0.8413, 0.8678, 0.7626]]}, "structure_after_r2scan": {"lattice_angstrom": [[9.567, 5.524, 0.0], [-9.567, 5.524, 0.0], [0.0, 0.0, 47.517]], "sites_fractional": [["Ga", 0.9981, 0.5012, 0.5924], ["Ga", 0.1725, 0.8351, 0.5907], ["Ga", 0.0074, 0.0016, 0.5865], ["Ga", 0.1621, 0.326, 0.5923], ["Ga", 0.3411, 0.6706, 0.5959], ["Ga", 0.3329, 0.164, 0.5883], ["Ga", 0.5056, 0.5032, 0.5906], ["Ga", 0.6713, 0.8356, 0.5886], ["Ga", 0.5112, 0.9984, 0.5905], ["Ga", 0.6593, 0.3231, 0.5933], ["Ga", 0.8357, 0.6717, 0.5872], ["Ga", 0.8344, 0.1777, 0.5897], ["N", 0.1706, 0.6657, 0.5794], ["N", 0.3405, 0.9983, 0.577], ["N", 0.1715, 0.1699, 0.5752], ["N", 0.3324, 0.4978, 0.5806], ["N", 0.5009, 0.8274, 0.5765], ["N", 0.5001, 0.3339, 0.5776], ["N", 0.6689, 0.6692, 0.5746], ["N", 0.8385, 0.0076, 0.5777], ["N", 0.6659, 0.1683, 0.5749], ["N", 0.8287, 0.4963, 0.5792], ["N", 0.0051, 0.8337, 0.5746], ["N", 0.0059, 0.3413, 0.5772], ["Ga", 0.168, 0.6664, 0.5372], ["Ga", 0.3347, 0.9991, 0.5359], ["Ga", 0.1681, 0.1685, 0.5348], ["Ga", 0.3328, 0.5003, 0.5376], ["Ga", 0.499, 0.832, 0.536], ["Ga", 0.501, 0.3339, 0.5362], ["Ga", 0.6665, 0.6669, 0.5346], ["Ga", 0.8333, 0.0014, 0.5358], ["Ga", 0.6658, 0.1669, 0.5352], ["Ga", 0.8322, 0.4978, 0.5367], ["Ga", 0.0011, 0.8331, 0.5345], ["Ga", 0.0013, 0.3351, 0.5362], ["N", 0.0, 0.5, 0.5223], ["N", 0.1667, 0.8333, 0.5223], ["N", 0.0, 0.0, 0.5223], ["N", 0.1667, 0.3333, 0.5223], ["N", 0.3333, 0.6667, 0.5223], ["N", 0.3333, 0.1667, 0.5223], ["N", 0.5, 0.5, 0.5223], ["N", 0.6667, 0.8333, 0.5223], ["N", 0.5, 0.0, 0.5223], ["N", 0.6667, 0.3333, 0.5223], ["N", 0.8333, 0.6667, 0.5223], ["N", 0.8333, 0.1667, 0.5223], ["Ga", 0.0, 0.5, 0.4812], ["Ga", 0.1667, 0.8333, 0.4812], ["Ga", 0.0, 0.0, 0.4812], ["Ga", 0.1667, 0.3333, 0.4812], ["Ga", 0.3333, 0.6667, 0.4812], ["Ga", 0.3333, 0.1667, 0.4812], ["Ga", 0.5, 0.5, 0.4812], ["Ga", 0.6667, 0.8333, 0.4812], ["Ga", 0.5, 0.0, 0.4812], ["Ga", 0.6667, 0.3333, 0.4812], ["Ga", 0.8333, 0.6667, 0.4812], ["Ga", 0.8333, 0.1667, 0.4812], ["N", 0.1667, 0.6667, 0.4677], ["N", 0.3333, 1.0, 0.4677], ["N", 0.1667, 0.1667, 0.4677], ["N", 0.3333, 0.5, 0.4677], ["N", 0.5, 0.8333, 0.4677], ["N", 0.5, 0.3333, 0.4677], ["N", 0.6667, 0.6667, 0.4677], ["N", 0.8333, 1.0, 0.4677], ["N", 0.6667, 0.1667, 0.4677], ["N", 0.8333, 0.5, 0.4677], ["N", 0.0, 0.8333, 0.4677], ["N", 1.0, 0.3333, 0.4677], ["Ga", 0.1667, 0.6667, 0.4265], ["Ga", 0.3333, 1.0, 0.4265], ["Ga", 0.1667, 0.1667, 0.4265], ["Ga", 0.3333, 0.5, 0.4265], ["Ga", 0.5, 0.8333, 0.4265], ["Ga", 0.5, 0.3333, 0.4265], ["Ga", 0.6667, 0.6667, 0.4265], ["Ga", 0.8333, 1.0, 0.4265], ["Ga", 0.6667, 0.1667, 0.4265], ["Ga", 0.8333, 0.5, 0.4265], ["Ga", 0.0, 0.8333, 0.4265], ["Ga", 1.0, 0.3333, 0.4265], ["N", 0.0, 0.5, 0.413], ["N", 0.1667, 0.8333, 0.413], ["N", 0.0, 0.0, 0.413], ["N", 0.1667, 0.3333, 0.413], ["N", 0.3333, 0.6667, 0.413], ["N", 0.3333, 0.1667, 0.413], ["N", 0.5, 0.5, 0.413], ["N", 0.6667, 0.8333, 0.413], ["N", 0.5, 0.0, 0.413], ["N", 0.6667, 0.3333, 0.413], ["N", 0.8333, 0.6667, 0.413], ["N", 0.8333, 0.1667, 0.413], ["Ga", 0.0, 0.5, 0.3718], ["Ga", 0.1667, 0.8333, 0.3718], ["Ga", 0.0, 0.0, 0.3718], ["Ga", 0.1667, 0.3333, 0.3718], ["Ga", 0.3333, 0.6667, 0.3718], ["Ga", 0.3333, 0.1667, 0.3718], ["Ga", 0.5, 0.5, 0.3718], ["Ga", 0.6667, 0.8333, 0.3718], ["Ga", 0.5, 0.0, 0.3718], ["Ga", 0.6667, 0.3333, 0.3718], ["Ga", 0.8333, 0.6667, 0.3718], ["Ga", 0.8333, 0.1667, 0.3718], ["N", 0.1667, 0.6667, 0.3584], ["N", 0.3333, 1.0, 0.3584], ["N", 0.1667, 0.1667, 0.3584], ["N", 0.3333, 0.5, 0.3584], ["N", 0.5, 0.8333, 0.3584], ["N", 0.5, 0.3333, 0.3584], ["N", 0.6667, 0.6667, 0.3584], ["N", 0.8333, 1.0, 0.3584], ["N", 0.6667, 0.1667, 0.3584], ["N", 0.8333, 0.5, 0.3584], ["N", 0.0, 0.8333, 0.3584], ["N", 1.0, 0.3333, 0.3584], ["H", 0.3333, 1.0, 0.3369], ["H", 0.1667, 0.1667, 0.3369], ["H", 0.3333, 0.5, 0.3369], ["H", 0.5, 0.8333, 0.3369], ["H", 0.6667, 0.6667, 0.3369], ["H", 0.6667, 0.1667, 0.3369], ["H", 0.8333, 0.5, 0.3369], ["H", 0.0, 0.8333, 0.3369], ["H", 1.0, 0.3333, 0.3369], ["Ga", 0.9965, 0.4986, 0.0012], ["Ga", 0.1605, 0.8289, 0.0032], ["Ga", 0.0056, 0.0099, 0.9977], ["Ga", 0.1637, 0.3346, 0.0008], ["Ga", 0.3315, 0.6659, 0.9963], ["Ga", 0.3227, 0.1621, 0.0028], ["Ga", 0.4983, 0.5024, 0.9982], ["Ga", 0.6836, 0.8335, 0.9993], ["Ga", 0.4937, 0.0014, 0.9972], ["Ga", 0.6702, 0.332, 0.0014], ["Ga", 0.8219, 0.6525, 0.9964], ["Ga", 0.8198, 0.157, 0.0019], ["N", 0.1697, 0.6679, 0.0134], ["N", 0.3253, 0.996, 0.0136], ["N", 0.1654, 0.1715, 0.0161], ["N", 0.3326, 0.5041, 0.0132], ["N", 0.502, 0.8328, 0.0094], ["N", 0.4962, 0.3314, 0.0115], ["N", 0.6658, 0.6624, 0.0134], ["N", 0.8412, 0.001, 0.015], ["N", 0.6541, 0.1603, 0.0161], ["N", 0.8337, 0.5012, 0.0153], ["N", 0.9926, 0.8301, 0.0099], ["N", 0.9929, 0.3286, 0.0131], ["Ga", 0.168, 0.6662, 0.0548], ["Ga", 0.3339, 0.9999, 0.0551], ["Ga", 0.1656, 0.1673, 0.0558], ["Ga", 0.3338, 0.5012, 0.054], ["Ga", 0.5003, 0.8333, 0.0525], ["Ga", 0.5002, 0.3341, 0.0539], ["Ga", 0.6669, 0.6661, 0.0541], ["Ga", 0.8347, 0.0003, 0.055], ["Ga", 0.6648, 0.1657, 0.0555], ["Ga", 0.8334, 0.5007, 0.0551], ["Ga", 0.9969, 0.8327, 0.0535], ["Ga", 0.9988, 0.3321, 0.0544], ["N", 0.0, 0.5, 0.0681], ["N", 0.1667, 0.8333, 0.0681], ["N", 0.0, 0.0, 0.0681], ["N", 0.1667, 0.3333, 0.0681], ["N", 0.3333, 0.6667, 0.0681], ["N", 0.3333, 0.1667, 0.0681], ["N", 0.5, 0.5, 0.0681], ["N", 0.6667, 0.8333, 0.0681], ["N", 0.5, 0.0, 0.0681], ["N", 0.6667, 0.3333, 0.0681], ["N", 0.8333, 0.6667, 0.0681], ["N", 0.8333, 0.1667, 0.0681], ["Ga", 0.0, 0.5, 0.1093], ["Ga", 0.1667, 0.8333, 0.1093], ["Ga", 0.0, 0.0, 0.1093], ["Ga", 0.1667, 0.3333, 0.1093], ["Ga", 0.3333, 0.6667, 0.1093], ["Ga", 0.3333, 0.1667, 0.1093], ["Ga", 0.5, 0.5, 0.1093], ["Ga", 0.6667, 0.8333, 0.1093], ["Ga", 0.5, 0.0, 0.1093], ["Ga", 0.6667, 0.3333, 0.1093], ["Ga", 0.8333, 0.6667, 0.1093], ["Ga", 0.8333, 0.1667, 0.1093], ["N", 0.1667, 0.6667, 0.1228], ["N", 0.3333, 1.0, 0.1228], ["N", 0.1667, 0.1667, 0.1228], ["N", 0.3333, 0.5, 0.1228], ["N", 0.5, 0.8333, 0.1228], ["N", 0.5, 0.3333, 0.1228], ["N", 0.6667, 0.6667, 0.1228], ["N", 0.8333, 1.0, 0.1228], ["N", 0.6667, 0.1667, 0.1228], ["N", 0.8333, 0.5, 0.1228], ["N", 0.0, 0.8333, 0.1228], ["N", 1.0, 0.3333, 0.1228], ["Ga", 0.1667, 0.6667, 0.164], ["Ga", 0.3333, 1.0, 0.164], ["Ga", 0.1667, 0.1667, 0.164], ["Ga", 0.3333, 0.5, 0.164], ["Ga", 0.5, 0.8333, 0.164], ["Ga", 0.5, 0.3333, 0.164], ["Ga", 0.6667, 0.6667, 0.164], ["Ga", 0.8333, 1.0, 0.164], ["Ga", 0.6667, 0.1667, 0.164], ["Ga", 0.8333, 0.5, 0.164], ["Ga", 0.0, 0.8333, 0.164], ["Ga", 1.0, 0.3333, 0.164], ["N", 0.0, 0.5, 0.1774], ["N", 0.1667, 0.8333, 0.1774], ["N", 0.0, 0.0, 0.1774], ["N", 0.1667, 0.3333, 0.1774], ["N", 0.3333, 0.6667, 0.1774], ["N", 0.3333, 0.1667, 0.1774], ["N", 0.5, 0.5, 0.1774], ["N", 0.6667, 0.8333, 0.1774], ["N", 0.5, 0.0, 0.1774], ["N", 0.6667, 0.3333, 0.1774], ["N", 0.8333, 0.6667, 0.1774], ["N", 0.8333, 0.1667, 0.1774], ["Ga", 0.0, 0.5, 0.2186], ["Ga", 0.1667, 0.8333, 0.2186], ["Ga", 0.0, 0.0, 0.2186], ["Ga", 0.1667, 0.3333, 0.2186], ["Ga", 0.3333, 0.6667, 0.2186], ["Ga", 0.3333, 0.1667, 0.2186], ["Ga", 0.5, 0.5, 0.2186], ["Ga", 0.6667, 0.8333, 0.2186], ["Ga", 0.5, 0.0, 0.2186], ["Ga", 0.6667, 0.3333, 0.2186], ["Ga", 0.8333, 0.6667, 0.2186], ["Ga", 0.8333, 0.1667, 0.2186], ["N", 0.1667, 0.6667, 0.2321], ["N", 0.3333, 1.0, 0.2321], ["N", 0.1667, 0.1667, 0.2321], ["N", 0.3333, 0.5, 0.2321], ["N", 0.5, 0.8333, 0.2321], ["N", 0.5, 0.3333, 0.2321], ["N", 0.6667, 0.6667, 0.2321], ["N", 0.8333, 1.0, 0.2321], ["N", 0.6667, 0.1667, 0.2321], ["N", 0.8333, 0.5, 0.2321], ["N", 0.0, 0.8333, 0.2321], ["N", 1.0, 0.3333, 0.2321], ["H", 0.3333, 1.0, 0.2536], ["H", 0.1667, 0.1667, 0.2536], ["H", 0.3333, 0.5, 0.2536], ["H", 0.5, 0.8333, 0.2536], ["H", 0.6667, 0.6667, 0.2536], ["H", 0.6667, 0.1667, 0.2536], ["H", 0.8333, 0.5, 0.2536], ["H", 0.0, 0.8333, 0.2536], ["H", 1.0, 0.3333, 0.2536], ["N", 0.3804, 0.3972, 0.6983], ["Si", 0.8131, 0.891, 0.8247], ["Si", 0.8686, 0.8929, 0.6429], ["B", 0.2098, 0.2198, 0.9524], ["Si", 0.2105, 0.2239, 0.7737], ["N", 0.1259, 0.7235, 0.7412], ["B", 0.2049, 0.4644, 0.7571], ["Si", 0.7749, 0.9372, 0.8718], ["O", 0.0128, 0.2812, 0.8127], ["N", 0.7242, 0.1718, 0.8144], ["B", 0.2707, 0.8408, 0.8829], ["B", 0.6978, 0.9437, 0.9554], ["N", 0.9352, 0.8672, 0.8076], ["Si", 0.8224, 0.839, 0.9283], ["Si", 0.8313, 0.2831, 0.698], ["N", 0.0412, 0.0141, 0.6271], ["B", 0.6113, 0.0157, 0.6897], ["B", 0.0649, 0.9255, 0.8198], ["Si", 0.676, 0.0062, 0.909], ["N", 0.8675, 0.8476, 0.677], ["N", 0.1984, 0.3357, 0.9619], ["N", 0.0345, 0.8687, 0.7205], ["N", 0.1894, 0.5371, 0.7381], ["Si", 0.2843, 0.6267, 0.9125], ["N", 0.9152, 0.033, 0.7114], ["Si", 0.5102, 0.3079, 0.7692], ["B", 0.9034, 0.8158, 0.7786], ["N", 0.5821, 0.198, 0.762], ["N", 0.4694, 0.0635, 0.9584], ["B", 0.3535, 0.2666, 0.702], ["B", 0.1502, 0.847, 0.7269], ["N", 0.441, 0.764, 0.8322], ["Si", 0.4592, 0.8592, 0.8631], ["B", 0.6243, 0.5629, 0.7299], ["Si", 0.5194, 0.8155, 0.7983], ["N", 0.4452, 0.1995, 0.7054], ["B", 0.4859, 0.656, 0.7504], ["N", 0.9807, 0.673, 0.6763], ["O", 0.1965, 0.601, 0.6687], ["Si", 0.6767, 0.3046, 0.9047], ["B", 0.6528, 0.6476, 0.8537], ["N", 0.2205, 0.384, 0.7765], ["Si", 0.555, 0.8485, 0.6434], ["B", 0.1252, 0.5633, 0.9467], ["B", 0.9925, 0.6543, 0.7552], ["N", 0.9016, 0.0592, 0.6565], ["O", 0.5053, 0.3684, 0.7995], ["O", 0.0003, 0.5722, 0.6319], ["N", 0.5844, 0.2431, 0.6321], ["N", 0.7748, 0.576, 0.9592], ["N", 0.2188, 0.2186, 0.8106], ["O", 0.5913, 0.895, 0.9344], ["B", 0.3981, 0.9102, 0.7201], ["O", 0.8271, 0.4402, 0.9144], ["N", 0.1836, 0.9962, 0.8318], ["B", 0.3123, 0.0757, 0.7078], ["N", 0.2887, 0.9446, 0.718], ["N", 0.5602, 0.5208, 0.8492], ["N", 0.6946, 0.8725, 0.8009], ["O", 0.343, 0.217, 0.7605], ["O", 0.8252, 0.2576, 0.6233], ["Si", 0.9142, 0.1289, 0.7393], ["N", 0.8407, 0.7159, 0.6281], ["Si", 0.5704, 0.1881, 0.7239], ["B", 0.7644, 0.9304, 0.7743], ["O", 0.6956, 0.3952, 0.8297], ["Si", 0.6846, 0.1618, 0.6417], ["Si", 0.4341, 0.1278, 0.8729], ["N", 0.0065, 0.5322, 0.9623], ["N", 0.3315, 0.7484, 0.8876], ["N", 0.6143, 0.2347, 0.8719], ["N", 0.8712, 0.0426, 0.8441], ["B", 0.429, 0.5355, 0.701], ["N", 0.7308, 0.3175, 0.9655], ["N", 0.6876, 0.161, 0.9179], ["N", 0.4971, 0.529, 0.9584], ["N", 0.7205, 0.0665, 0.969], ["O", 0.8996, 0.5154, 0.7516], ["N", 0.2786, 0.6146, 0.9548], ["Si", 0.334, 0.4846, 0.947], ["N", 0.4573, 0.6877, 0.7749], ["Si", 0.1831, 0.354, 0.8124], ["N", 0.3944, 0.708, 0.6349], ["N", 0.2165, 0.126, 0.7025], ["O", 0.1446, 0.8212, 0.8924], ["N", 0.5699, 0.3732, 0.9197], ["B", 0.3474, 0.6208, 0.833], ["N", 0.3075, 0.1216, 0.6299], ["N", 0.5432, 0.0217, 0.7148], ["N", 0.6236, 0.9464, 0.8754], ["O", 0.5753, 0.8903, 0.6766], ["B", 0.4289, 0.2588, 0.921], ["N", 0.8185, 0.9676, 0.9062], ["O", 0.5795, 0.5414, 0.6269], ["O", 0.9504, 0.7303, 0.7709], ["O", 0.7047, 0.6807, 0.9168], ["Si", 0.5364, 0.3765, 0.8331], ["N", 0.2588, 0.4901, 0.8336], ["Si", 0.7183, 0.2739, 0.8425], ["N", 0.1316, 0.0784, 0.9639], ["N", 0.5867, 0.9984, 0.6266], ["B", 0.1123, 0.8539, 0.9176], ["O", 0.0983, 0.2662, 0.6289], ["N", 0.726, 0.3302, 0.7138], ["B", 0.6857, 0.6688, 0.6309], ["B", 0.1659, 0.9976, 0.6314], ["B", 0.0245, 0.1361, 0.6392], ["B", 0.3669, 0.0316, 0.9365], ["Si", 0.8758, 0.1906, 0.831], ["B", 0.3311, 0.6333, 0.6616], ["Si", 0.8411, 0.4708, 0.9487], ["O", 0.3579, 0.7744, 0.7252], ["Si", 0.0683, 0.0396, 0.7216], ["Si", 0.6496, 0.1549, 0.9526], ["N", 0.0672, 0.1286, 0.7521], ["N", 0.7155, 0.1469, 0.6764], ["Si", 0.6505, 0.106, 0.7813], ["Si", 0.6336, 0.5407, 0.9379], ["O", 0.1181, 0.5595, 0.9175], ["N", 0.7735, 0.8717, 0.9611], ["O", 0.9149, 0.2596, 0.7236], ["N", 0.3741, 0.9537, 0.8657], ["B", 0.2246, 0.6757, 0.735], ["O", 0.9435, 0.4003, 0.6772], ["O", 0.8644, 0.2903, 0.8555], ["Si", 0.0364, 0.5562, 0.6673], ["O", 0.3412, 0.5173, 0.9124], ["Si", 0.9875, 0.7157, 0.6416], ["O", 0.3177, 0.2644, 0.9326], ["N", 0.6088, 0.4481, 0.7478], ["O", 0.5124, 0.9524, 0.7875], ["O", 0.413, 0.6154, 0.6799], ["Si", 0.9036, 0.7462, 0.6992], ["N", 0.7624, 0.6121, 0.7156], ["N", 0.7486, 0.7883, 0.8547], ["N", 0.7734, 0.057, 0.7632], ["N", 0.3958, 0.217, 0.8466], ["Si", 0.7606, 0.4719, 0.7329], ["B", 0.1117, 0.9637, 0.9468], ["B", 0.2657, 0.1451, 0.8298], ["N", 0.2172, 0.9233, 0.9406], ["B", 0.8894, 0.9883, 0.6835], ["N", 0.5245, 0.6135, 0.7265], ["N", 0.1392, 0.8562, 0.6299], ["N", 0.9945, 0.8654, 0.9292], ["B", 0.4446, 0.1807, 0.6354], ["N", 0.6871, 0.8073, 0.6306], ["N", 0.4006, 0.1228, 0.9097], ["O", 0.8291, 0.86, 0.7625]]}, "definitions": "The barrier for holes is the channel's valence edge less the insulator's, and that for electrons is the insulator's conduction edge less the channel's. By our own rule, the glass's valence edge passes over one filled level for every 20 anions, which in oxides usually puts it 0.2 to 0.7 eV under the highest, and with nitrogen can put it further. Its conduction edge passes over up to as many empty levels that are spread over fewer than ten atoms.", "run_times": ["r²SCAN and HSE06 on the channel's crystal (4 atoms): 11 s on 16 vCPUs (Intel Xeon).", "melt, quench and vibrations of the glass with PET-MAD, 6 runs (138 atoms): 3,521 to 3,657 s each on 4 vCPUs (AMD EPYC).", "r²SCAN relaxation of the glass in the DFT code, with no result, 2 runs: 239 to 408 s each on 16 vCPUs (AMD EPYC, Intel Xeon).", "r²SCAN relaxation of the glass in the DFT code, 4 runs (138 atoms): 131 to 384 s each on 16 vCPUs (AMD EPYC, Intel Xeon).", "levels of the glass in the DFT code, once with HSE06 and twice with dielectric-dependent PBE0, 4 runs (138 atoms): 196 to 480 s each on 16 vCPUs (AMD EPYC, Intel Xeon).", "melt and quench of the insulator on the channel with PET-MAD, 10 runs (317 atoms): 929 to 4,450 s each on 16 vCPUs (AMD EPYC, Intel Xeon).", "r²SCAN relaxation of the stack in the DFT code, 10 runs (407 atoms): 324 to 1,122 s each on 16 vCPUs (AMD EPYC, Intel Xeon)."]}